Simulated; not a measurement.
{"formula": "GdB6", "space_group": "Pm-3m", "property": "the band gap in LAK, TASK, mTASK or HLE17, semilocal stand-ins for a hybrid", "method": {"name": "a meta-GGA made for gaps, starting from the crystal as relaxed in r²SCAN", "program": "VASP 6.6.1", "settings": {"functional": "HLE17"}, "run_in": "HLE17", "in_general": "Each meta-GGA is self-consistent on the ground state's structure and magnetic order, without spin–orbit coupling. In our tests against measured gaps, mean errors for s–p semiconductors and wide-gap insulators were: TASK +0.1 and −0.5 eV, mTASK +0.4 and +0.5, LAK −0.2 and −2.4, HLE17 −0.3 and −1.7, and r²SCAN −0.6 and −2.5. All were low for oxides with empty d shells, and TASK averaged −0.7 in oxides and fluorides. VASP gives the levels, and our own scripts find the band edges. Any check in GPAW calls Libxc through a wrapper of our own for LAK and HLE17, and makes some of its PAW files afresh.", "caveats": ["In an insulator, potentials of this kind put the f levels of Gd too near the Fermi level. So a real gap that involves them usually comes out too small, and is often missing where the shell holds electrons.", "HLE17's authors scaled its exchange and correlation empirically, partly to match semiconductors' measured band gaps, and this crystal may have been among those used."]}, "notes": ["In an insulator, potentials of this kind put the f levels of Gd too near the Fermi level. So a real gap that involves them usually comes out too small, and is often missing where the shell holds electrons."], "values": {"band_gap_in_HLE17_in_eV": 0, "excess_of_the_least_direct_gap_over_the_band_gap_in_HLE17_in_eV": null}, "structure": {"cell": {"a": 4.1}, "sites": [["Gd", "1a", 0, 0, 0], ["B", "6f", 0.1991, 0.5, 0.5]], "relaxed_in": "r²SCAN", "starting_structure": "a measured one from the Crystallography Open Database"}, "notes_on_the_results": {"notes": ["Band gap in HLE17, by VASP, on the structure and in the magnetic order that r²SCAN gave: none, so it is a metal. It keeps the ground state's symmetry and order of moments, so a gapped state with the orbitals or the charges ordered otherwise would be missed.", "Band gap in r²SCAN itself, by our DFT code in the ground state: none, so it is a metal.", "Moments within atomic spheres in HLE17: Gd 6.53 μB (r²SCAN has 6.97)."]}, "run_times": {"this_calculation": ["VASP, HLE17 ground state and band-edge search, including its r²SCAN start (14 atoms, 160 k-points, spin-polarised): 6.7 min on 16 vCPUs (AMD EPYC)."]}}